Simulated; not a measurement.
{"formula": "Sr2Ir4Ga3Ge", "space_group": "P-4m2", "property": "relaxed structure and formation energy", "method": {"name": "r²SCAN", "program": "our DFT code", "known_error": "On alloys and other crystals with few anions or none in our tests, it missed measured formation enthalpies by 0.05 eV per atom and volumes by 1.5% on average. Its competing phases and elements may have used any of our builds. Put on one zero, their energies agreed within 0.13 meV per atom in nine of ten, but about one magnetic run in fifty ended in another state."}, "notes": ["A learned potential took the relaxation's first steps, and DFT finished it. No distortion of lower symmetry was looked for, except any that an order of spins or orbitals brings, so the crystal may be unstable against one.", "The values with spin–orbit coupling rest on a further run, with no atom moved. All the others leave it out. In our tests on six compounds, our DFT code and VASP differed by 0.01 eV per atom on average in the coupling's effect on the formation energy.", "The hull is built from a list of measured and predicted phases of these elements, in the same method. Most of those were relaxed by a learned potential and then loosely by DFT, which in a few left the potential's cell as it was.", "In our tests the cohesive energies of 22 transition metals missed by 0.4 eV per atom on average, and a compound carries its elements' errors in proportion.", "The states at the Fermi level are averaged over about 0.1 eV.", "A label such as Ir1 counts that element's sites, in the structure's order.", "The formation energy is relative to fcc Sr (ferromagnetic in r²SCAN, unlike the real metal; the moments lower that metal by about 8 meV per Sr atom), fcc Ir, α-Ga and diamond Ge.", "Our list of phases has no other structure of this formula, so none was compared."], "values": {"formation_energy_eV_per_atom": -0.621, "energy_above_hull_meV_per_atom": 65, "cohesive_energy_eV_per_atom": 5.07, "band_gap_eV": 0.0, "states_at_fermi_level_per_eV_per_atom": 0.45, "unenhanced_sommerfeld_coefficient_mJ_per_K2_per_mol_of_atoms": 1.06, "density_g_per_cm3": 10.69, "volume_Å3_per_atom": 19.05, "magnetic_order": "none", "formation_energy_with_spin_orbit_eV_per_atom": -0.598, "band_gap_with_spin_orbit_eV": 0.0, "states_at_fermi_level_with_spin_orbit_per_eV_per_atom": 0.45, "dimensions_of_bonding": 3, "is_polar": false, "nearest_neighbours_Å": {"Ir–Ga": 2.5, "Ir–Ge": 2.5, "Sr–Ir": 3.25}, "neighbours": {"Sr": "8 Ir (4 at 3.25 and 4 at 3.38 Å), 6 Ga (4 at 3.30 and 2 at 3.40 Å) and 2 Ge at 3.40 Å", "Ir1 and Ir2": "4 Ga at 2.50 Å, 4 Ir at 3.08 Å and 4 Sr at 3.25 Å [distorted cuboctahedron]", "Ir3": "3 Ga (2 at 2.50 and 1 at 2.57 Å), 2 Ge at 2.50 Å and 4 Sr at 3.38 Å", "Ga1": "4 Ir at 2.50 Å, 4 Ge at 3.08 Å and 4 Sr at 3.40 Å", "Ga2": "5 Ir (4 at 2.50 and 1 at 2.57 Å) and 4 Sr at 3.30 Å", "Ge": "4 Ir at 2.50 Å, 4 Ga at 3.08 Å and 4 Sr at 3.40 Å"}, "shortest_distances_of_other_pairs_Å": {"Ga–Ga": 3.95}, "lowest_mixture_of_other_formulas": [{"formula": "SrIr2Ga2", "space_group": "Fddd", "share_of_atoms": 0.75, "formation_energy_eV_per_atom": -0.674, "structure_is_by_analogy": true}, {"formula": "SrIr2Ge2", "space_group": "I4/mmm", "share_of_atoms": 0.25, "formation_energy_eV_per_atom": -0.721, "structure_is_from": "the Materials Project"}], "energy_above_that_mixture_meV_per_atom": 65}, "structure": {"cell": {"a": 4.353, "c": 10.053}, "sites": [["Sr", "2g", 0, 0.5, 0.2403], ["Ir", "1a", 0, 0, 0], ["Ir", "1b", 0.5, 0.5, 0], ["Ir", "2g", 0, 0.5, 0.6217], ["Ga", "1c", 0.5, 0.5, 0.5], ["Ga", "2g", 0, 0.5, 0.8769], ["Ge", "1d", 0, 0, 0.5]], "relaxed_in": "r²SCAN", "before_relaxation": {"source": "a calculated one from the Alexandria database", "space_group": "P-4m2", "cell": {"a": 4.393, "c": 10.144}, "sites": [["Sr", "2g", 0, 0.5, 0.24], ["Ir", "1a", 0, 0, 0], ["Ir", "1b", 0.5, 0.5, 0], ["Ir", "2g", 0, 0.5, 0.6219], ["Ga", "1c", 0.5, 0.5, 0.5], ["Ga", "2g", 0, 0.5, 0.8761], ["Ge", "1d", 0, 0, 0.5]]}}, "notes_on_the_results": {"notes": ["No lower state came from starting with parallel spins."]}, "run_times": {"relaxation_and_ground_state": ["The learned potential PET-MAD, first guess at the structure, which DFT may not use (10 atoms): 9 s on 4 vCPUs (AMD EPYC).", "Our DFT code, r²SCAN single point, 5 runs (10 atoms): from 12 s (64 k-points, spin-polarised) to 30 s (486 k-points) on 4 vCPUs (AMD EPYC), summing to 1.8 min.", "Our DFT code, r²SCAN relaxation (10 atoms, 196 k-points, 6 steps): 39 s on 4 vCPUs (AMD EPYC).", "Our DFT code, r²SCAN relaxation (10 atoms, 486 k-points, 4 steps): 17 s on 16 vCPUs (AMD EPYC).", "Our DFT code, r²SCAN single point with band energies (10 atoms, 256 k-points, bands at 126 k-points): 15 s on 16 vCPUs (AMD EPYC).", "Our DFT code, r²SCAN single point with density of states (10 atoms, 147 k-points, 1,176-point k-mesh for the density of states): 35 s on 4 vCPUs (AMD EPYC).", "Our DFT code, r²SCAN+SOC single point with density of states (10 atoms, 147 k-points, 1,176-point k-mesh for the density of states): 49 s on 16 vCPUs (AMD EPYC).", "Together these used 34 vCPU-minutes."]}}